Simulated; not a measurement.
{"formula": "Mg3Pt2Zn2", "space_group": "C2/m", "property": "Bader charges", "method": {"name": "r²SCAN, with Bader's analysis of the density", "program": "our DFT code", "known_error": "In our tests on over 100 crystals, our DFT code's and VASP's mean charges of an element differed by 0.01 e in the median, and by about 0.3 e at most, in perchlorates, where our DFT code's match a calculation with all the electrons."}, "notes": ["Sites are numbered by element in the order of the structure's list, and are given only where an element's atoms differ by 0.05 e or more.", "A Bader charge is not an oxidation state: in a salt it's usually smaller, and in an alloy it also counts how the atoms share the space.", "Our own script averages the atoms' charges, and gives any maximum of the density on a bond between two like atoms of a non-metal or metalloid to those atoms.", "Electrons between the atoms, as in an electride, count as an atom's unless the density has a maximum there.", "The values leave out spin–orbit coupling."], "values": {"mean_charges_e": {"Mg": 1.57, "Pt": -2.27, "Zn": -0.08}, "charges_of_unlike_sites_e": {"Mg1": 1.6, "Mg2": 1.55}, "mean_basin_volumes_Å3": {"Mg": 5.8, "Pt": 30.5, "Zn": 15.6}}, "structure": {"cell": {"a": 7.6, "b": 4.415, "c": 7.029, "beta": 111.62}, "sites": [["Mg", "2a", 0, 0, 0], ["Mg", "4i", 0.1412, 0, 0.4227], ["Pt", "4i", 0.4207, 0, 0.2613], ["Zn", "4i", 0.2836, 0, 0.8518]], "relaxed_in": "r²SCAN", "starting_structure": "a calculated one from the Alexandria database"}, "ground_state": {"method": "r²SCAN", "program": "our DFT code", "energy_above_hull_meV_per_atom": 105, "magnetic_order": "none"}, "notes_on_the_results": {"notes": ["The remaining notes are on the crystal's structure and ground state.", "The crystal's structure is within 0.1 Å of space group R-3m."]}, "run_times": {"this_property": ["Our DFT code, r²SCAN single point with Bader charges (7 atoms, 768 k-points): 55 s on 4 vCPUs (Intel Xeon)."]}}